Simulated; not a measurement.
{"formula": "HfCrSi2", "space_group": "Pbam", "property": "Bader charges", "method": {"name": "r²SCAN, with Bader's analysis of the density", "program": "our DFT code", "known_error": "In our tests on over 100 crystals, our DFT code's and VASP's mean charges of an element differed by 0.01 e in the median, and by about 0.3 e at most, in perchlorates, where our DFT code's match a calculation with all the electrons."}, "notes": ["Sites are numbered by element in the order of the structure's list, and are given only where an element's atoms differ by 0.05 e or more.", "A Bader charge is not an oxidation state: in a salt it's usually smaller, and in an alloy it also counts how the atoms share the space.", "Our own script averages the atoms' charges, and gives any maximum of the density on a bond between two like atoms of a non-metal or metalloid to those atoms.", "Electrons between the atoms, as in an electride, count as an atom's unless the density has a maximum there.", "The values leave out spin–orbit coupling.", "The remaining notes are on the crystal's structure and ground state.", "r²SCAN puts the magnetic metals Cr, Fe and Co too low in energy beside many of their compounds, so one that has been made can seem unstable, most of all where that element is among its competing phases.", "r²SCAN can give a metal moments that are too large, or that the real one lacks, and can choose the wrong order."], "values": {"mean_charges_e": {"Hf": 1.51, "Cr": 0.26, "Si": -0.89}, "charges_of_unlike_sites_e": {"Cr1": 0.34, "Cr2": 0.22, "Si1": -1.28, "Si2": -1.32, "Si3": -0.69, "Si4": -0.49, "Si5": -0.76}, "mean_basin_volumes_Å3": {"Hf": 13.3, "Cr": 11.2, "Si": 16.7}}, "structure": {"cell": {"a": 9.027, "b": 9.683, "c": 7.957}, "sites": [["Hf", "4g", 0.1684, 0.1786, 0], ["Hf", "8i", 0.1719, 0.4529, 0.2459], ["Cr", "4e", 0, 0, 0.2445], ["Cr", "8i", 0.0801, 0.7503, 0.2486], ["Si", "4g", 0.0387, 0.6202, 0], ["Si", "4g", 0.1286, 0.893, 0], ["Si", "4h", 0.0374, 0.6249, 0.5], ["Si", "4h", 0.1145, 0.8948, 0.5], ["Si", "8i", 0.1705, 0.182, 0.3507]], "relaxed_in": "r²SCAN", "starting_structure": "a calculated one from the Materials Project"}, "ground_state": {"method": "r²SCAN", "program": "our DFT code", "energy_above_hull_meV_per_atom": 20, "magnetic_order": "ferrimagnetic"}, "run_times": {"this_property": ["Our DFT code, r²SCAN single point with Bader charges (48 atoms, 128 k-points, spin-polarised): 5.4 min on 16 vCPUs (AMD EPYC)."]}}